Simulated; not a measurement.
{"material": "amorphous C₅₃H₄₇ at 1.715 g/cm³", "family": "covalent amorphous films", "design": {"base": "C", "second": "H", "second_percent": 47, "third": null, "third_percent": 0, "fourth": null, "fourth_percent": 0, "packing": 74}, "nominal_atomic_percent": {"C": 53.0, "H": 47.0}, "method": "One cell of this glass, which learned potentials quenched from the melt and DFT then relaxed. One cell's values scatter about the glass's. Springs hindered gas molecules from forming while it was hot, and where there is Si they also hinder any O from bonding to C or H. The density is an input. So fast a quench leaves far more dangling bonds than a real film has, and the composition may really crystallise or unmix. VASP then calculated the cells in r²SCAN+rVV10 at one k-point, without spin. A cell counts as relaxed if no force is over 0.15 eV/Å. A learned potential proposes how the ions follow a strain or a field, and directions in which it slides are pinned. That can leave one cell's modulus a fifth too high. The moduli are Voigt's averages, an upper bound. Neighbours are counted within 0.4 Å of the sum of their covalent radii but not across four-membered rings, and their means are over the atoms other than hydrogen. The mean bond length averages each kind of bond's median, and leaves out bonds to hydrogen. The formation energy is from the elements' crystals and molecules, whose runs had their own cutoff and k-meshes, with no correction. The electrons' responses are plain r²SCAN's. The spectrum is of independent electrons on a finer mesh, with the empty bands raised by HSE06's shift. The index is at 633 nm, from ε∞ in a finite field, with that spectrum's dispersion. A defect's absorption can pull a cell's index below √ε∞.", "check_against_measurements": {"summary": "Against measurements on deposited films, at their measured densities, this method's mean error, and its root-mean-square error in a change, were: Young's modulus 15% high and 31% (9 cases, and 4 with no value); index 31% high and 76% (10 cases, and 7 with no value); dielectric constant κ 4% low and 23% (13 cases, and 1 with no value). Over amorphous materials of all sorts, they were 1% high and 2% for 50 bond lengths, and 1% high and 13% for 53 coordination numbers. The index did no better than predicting no change. No formation energy or thermal conductivity was compared.", "properties": {"Young's modulus": {"bar": "missed, with an error in a change of 31%, against a bar of 22% and 143% for predicting no change", "least_change_taken_as_resolved": "37%"}, "dielectric constant κ": {"bar": "missed, with an error in a change of 23%, against a bar of 15% and 40% for predicting no change", "least_change_taken_as_resolved": "27%"}, "mean bond length": {"bar": "missed, with an error in a change of 2.7% among films, against a bar of 2% and 22% for predicting no change", "least_change_taken_as_resolved": "4%"}, "mean coordination number": {"bar": "missed, with an error in a change of 13% (15% among films), against a bar of 10% and 69% for predicting no change", "least_change_taken_as_resolved": "17%"}}, "failed": {"refractive index": "an error in a change of 76%, against a bar of 3.5% and 18% for predicting no change"}}, "atoms_in_the_cell": {"C": 79, "H": 70}, "density_g_per_cm3": 1.715, "youngs_modulus_gpa": 103.377, "mean_coordination": 3.544, "mean_bond_length_angstrom": 1.511, "formation_energy_ev_per_atom": 0.11, "pressure_gpa": 3.534, "bulk_modulus_gpa": 74.623, "shear_modulus_gpa": 40.728, "hse06_gap_between_levels_at_gamma_ev": 0.98, "failures": ["It gave no response to a field. The electrons didn't reach self-consistency."], "structure_from_the_learned_potential": {"cubic_cell_side_angstrom": 9.957, "positions_angstrom": {"C": [[4.908, 1.569, 6.282], [5.508, 1.681, 2.438], [3.319, 4.306, 3.548], [2.449, 7.643, 0.156], [7.107, 5.91, 7.223], [0.544, 8.125, 6.931], [0.921, 4.906, 2.968], [8.374, 7.41, 5.761], [0.526, 6.523, 1.031], [5.918, 6.997, 5.406], [2.735, 3.475, 8.643], [0.874, 6.642, 7.038], [9.862, 7.75, 5.504], [7.267, 0.687, 1.041], [5.605, 9.08, 4.26], [2.416, 1.702, 6.004], [4.636, 6.475, 0.255], [6.004, 0.624, 1.475], [5.08, 8.907, 6.798], [2.767, 7.313, 4.16], [2.484, 0.127, 0.333], [2.005, 4.869, 4.089], [7.857, 1.92, 3.77], [8.743, 2.557, 4.587], [6.881, 4.243, 0.468], [6.15, 8.372, 3.185], [0.743, 1.425, 3.702], [1.881, 0.612, 3.889], [5.615, 8.287, 1.895], [4.677, 4.325, 7.467], [6.597, 7.01, 0.011], [4.525, 5.485, 6.797], [5.825, 6.913, 1.315], [3.021, 5.697, 6.305], [1.349, 5.684, 1.784], [0.16, 1.499, 7.146], [6.553, 0.804, 8.145], [3.581, 3.294, 7.599], [8.258, 3.531, 0.547], [9.043, 0.535, 6.612], [7.326, 6.817, 4.778], [5.748, 6.455, 6.798], [9.496, 9.079, 1.907], [4.67, 8.884, 9.765], [5.614, 7.734, 7.716], [5.816, 3.482, 9.632], [0.188, 2.116, 4.729], [2.3, 6.39, 7.458], [2.615, 0.682, 5.028], [2.107, 2.394, 9.347], [7.078, 4.941, 8.271], [7.117, 7.287, 3.367], [7.729, 0.019, 8.65], [3.474, 4.451, 2.033], [3.548, 2.118, 6.718], [9.599, 5.938, 7.592], [0.785, 6.457, 5.524], [5.261, 9.333, 1.114], [8.308, 6.428, 6.902], [1.008, 7.507, 0.176], [3.156, 8.813, 9.931], [5.943, 3.945, 8.187], [3.231, 6.532, 0.599], [5.763, 0.377, 6.893], [9.955, 8.412, 9.492], [7.994, 9.821, 0.063], [6.534, 6.184, 2.471], [5.496, 8.405, 5.435], [6.504, 2.453, 3.372], [8.273, 3.631, 5.491], [2.204, 6.154, 4.946], [9.746, 8.694, 8.112], [2.696, 5.588, 1.44], [5.303, 7.529, 9.244], [2.825, 1.279, 9.456], [9.124, 9.093, 0.464], [7.159, 5.575, 9.66], [8.75, 9.617, 7.777], [0.966, 2.249, 6.052]], "H": [[5.251, 6.447, 4.733], [5.863, 5.549, 3.052], [5.594, 2.41, 6.284], [1.408, 0.013, 0.377], [3.449, 0.015, 5.138], [6.987, 1.767, 7.872], [9.667, 8.088, 2.311], [8.176, 1.084, 6.276], [4.888, 5.477, 9.887], [4.82, 3.685, 0.055], [2.71, 4.427, 9.147], [9.654, 2.206, 7.839], [7.881, 1.467, 1.459], [5.115, 0.058, 4.088], [7.227, 3.886, 5.342], [1.46, 8.693, 6.738], [9.725, 4.861, 7.438], [2.682, 4.664, 6.344], [5.921, 2.711, 4.258], [1.194, 2.548, 9.915], [4.809, 1.334, 5.232], [5.965, 2.426, 9.772], [0.862, 0.927, 7.746], [2.402, 5.831, 8.371], [7.37, 5.577, 2.156], [7.94, 8.363, 6.081], [2.045, 7.644, 3.411], [6.358, 3.141, 7.592], [8.064, 7.579, 2.913], [8.746, 9.561, 2.518], [7.517, 5.752, 4.711], [0.745, 3.859, 2.692], [2.165, 9.847, 3.134], [0.486, 9.587, 2.048], [6.69, 3.43, 2.922], [7.986, 4.335, 8.223], [2.769, 7.352, 7.662], [6.541, 0.308, 6.133], [3.118, 3.532, 1.552], [9.438, 0.014, 5.749], [3.396, 3.247, 3.805], [0.214, 1.403, 2.762], [4.15, 4.794, 4.063], [2.978, 8.149, 4.816], [4.835, 9.635, 9.01], [9.071, 4.194, 0.251], [8.383, 3.318, 6.532], [9.532, 6.08, 8.666], [8.863, 4.534, 5.4], [2.814, 0.367, 1.36], [5.895, 1.026, 8.968], [8.31, 2.655, 9.857], [8.168, 0.984, 3.34], [6.492, 4.336, 1.463], [8.212, 5.766, 9.818], [0.171, 5.597, 5.277], [1.001, 3.3, 6.357], [0.056, 8.469, 4.698], [8.49, 3.207, 1.562], [4.526, 4.534, 1.789], [1.619, 4.139, 4.793], [6.66, 8.039, 7.808], [7.433, 7.692, 9.944], [4.691, 1.27, 3.028], [3.777, 1.263, 8.948], [4.992, 2.435, 1.841], [3.991, 9.022, 6.893], [9.918, 5.27, 3.343], [3.686, 7.07, 3.63], [9.411, 6.455, 1.181]]}}, "structure_relaxed_by_dft": {"cubic_cell_side_angstrom": 9.957, "positions_angstrom": {"C": [[4.886, 1.56, 6.297], [5.474, 1.678, 2.406], [3.329, 4.294, 3.558], [2.477, 7.659, 0.218], [7.112, 5.906, 7.21], [0.563, 8.128, 6.927], [0.921, 4.855, 2.963], [8.374, 7.426, 5.759], [0.541, 6.512, 1.046], [5.918, 6.996, 5.381], [2.78, 3.501, 8.701], [0.878, 6.637, 7.028], [9.862, 7.76, 5.498], [7.258, 0.665, 1.05], [5.604, 9.109, 4.262], [2.403, 1.725, 6.009], [4.657, 6.481, 0.268], [5.983, 0.618, 1.458], [5.061, 8.903, 6.789], [2.749, 7.311, 4.137], [2.485, 0.14, 0.352], [2.002, 4.849, 4.086], [7.836, 1.918, 3.753], [8.712, 2.553, 4.582], [6.875, 4.238, 0.468], [6.104, 8.375, 3.165], [0.742, 1.476, 3.684], [1.88, 0.641, 3.888], [5.576, 8.268, 1.889], [4.678, 4.32, 7.452], [6.618, 7.014, 9.94], [4.534, 5.477, 6.776], [5.838, 6.904, 1.288], [3.026, 5.693, 6.289], [1.349, 5.655, 1.785], [0.141, 1.511, 7.157], [6.575, 0.816, 8.143], [3.575, 3.308, 7.622], [8.248, 3.514, 0.549], [9.052, 0.52, 6.614], [7.328, 6.832, 4.758], [5.749, 6.455, 6.779], [9.538, 9.113, 1.925], [4.716, 8.895, 9.711], [5.605, 7.725, 7.692], [5.799, 3.488, 9.636], [0.164, 2.126, 4.724], [2.301, 6.361, 7.458], [2.606, 0.694, 5.026], [2.152, 2.418, 9.408], [7.084, 4.926, 8.26], [7.112, 7.307, 3.344], [7.746, 0.019, 8.656], [3.48, 4.432, 2.037], [3.52, 2.125, 6.732], [9.603, 5.934, 7.59], [0.78, 6.452, 5.515], [5.242, 9.321, 1.078], [8.312, 6.426, 6.891], [1.045, 7.517, 0.21], [3.209, 8.84, 9.937], [5.94, 3.933, 8.185], [3.244, 6.54, 0.641], [5.754, 0.379, 6.904], [0.027, 8.421, 9.511], [8.008, 9.819, 0.072], [6.56, 6.19, 2.461], [5.481, 8.417, 5.419], [6.463, 2.44, 3.366], [8.231, 3.625, 5.485], [2.196, 6.151, 4.931], [9.771, 8.693, 8.128], [2.704, 5.568, 1.45], [5.32, 7.524, 9.227], [2.919, 1.347, 9.612], [9.153, 9.11, 0.481], [7.171, 5.562, 9.648], [8.764, 9.604, 7.785], [0.942, 2.253, 6.057]], "H": [[5.247, 6.445, 4.709], [5.886, 5.559, 3.051], [5.565, 2.414, 6.267], [1.415, 0.011, 0.197], [3.412, 9.947, 5.143], [7.018, 1.766, 7.833], [9.691, 8.123, 2.348], [8.177, 1.049, 6.259], [4.856, 5.476, 9.875], [4.802, 3.707, 0.053], [2.827, 4.444, 9.233], [9.606, 2.227, 7.83], [7.865, 1.441, 1.49], [5.186, 0.131, 4.121], [7.179, 3.869, 5.338], [1.484, 8.693, 6.727], [9.732, 4.85, 7.446], [2.692, 4.652, 6.326], [5.883, 2.663, 4.266], [1.156, 2.504, 9.846], [4.773, 1.307, 5.25], [5.931, 2.427, 9.782], [0.847, 0.964, 7.782], [2.362, 5.75, 8.349], [7.41, 5.587, 2.157], [7.93, 8.377, 6.087], [2.021, 7.632, 3.383], [6.333, 3.106, 7.605], [8.051, 7.645, 2.9], [8.796, 9.613, 2.538], [7.536, 5.766, 4.684], [0.781, 3.8, 2.688], [2.145, 9.851, 3.148], [0.542, 9.607, 2.042], [6.633, 3.431, 2.936], [7.988, 4.31, 8.204], [2.793, 7.304, 7.714], [6.52, 0.312, 6.127], [3.107, 3.506, 1.576], [9.467, 9.954, 5.757], [3.418, 3.235, 3.825], [0.236, 1.476, 2.725], [4.156, 4.803, 4.064], [2.946, 8.155, 4.795], [4.885, 9.641, 8.954], [9.066, 4.169, 0.234], [8.357, 3.312, 6.526], [9.534, 6.087, 8.666], [8.807, 4.541, 5.387], [2.605, 0.298, 1.434], [5.936, 1.053, 8.978], [8.291, 2.627, 9.869], [8.156, 0.987, 3.315], [6.484, 4.345, 1.464], [8.225, 5.75, 9.822], [0.158, 5.597, 5.258], [0.974, 3.31, 6.358], [0.057, 8.476, 4.683], [8.486, 3.208, 1.573], [4.533, 4.511, 1.784], [1.623, 4.128, 4.804], [6.646, 8.049, 7.786], [7.47, 7.682, 9.916], [4.631, 1.279, 2.976], [3.933, 1.386, 9.23], [5.0, 2.451, 1.794], [3.968, 9.021, 6.89], [9.904, 5.2, 3.332], [3.674, 7.072, 3.608], [9.421, 6.457, 1.191]]}}, "run_times": ["melt and quenches on learned NEPs in LAMMPS, and an anneal on PET-MAD-S 1.6, 6 runs (149 atoms): 5,995 to 11,237 s each on 4 vCPUs (AMD EPYC, Intel Xeon).", "r²SCAN+rVV10 relaxation in VASP, 6 runs (149 atoms): 522 to 1,133 s each on 16 vCPUs (AMD EPYC, Intel Xeon).", "r²SCAN response to a field in VASP, with no result, 3 runs: 68 to 4,943 s each on 16 vCPUs (AMD EPYC).", "r²SCAN+rVV10 elastic constants in VASP, 6 runs (149 atoms): 645 to 2,030 s each on 16 vCPUs (AMD EPYC, Intel Xeon).", "HSE06 levels in VASP, 4 runs (149 atoms): 99 to 549 s each on 16 vCPUs (AMD EPYC).", "r²SCAN optical spectrum in VASP, 4 runs (149 atoms): 360 to 650 s each on 16 vCPUs (AMD EPYC).", "r²SCAN response to a field in VASP (149 atoms): 1,701 s on 16 vCPUs (AMD EPYC).", "r²SCAN+rVV10 force constants in VASP (149 atoms): 612 s on 16 vCPUs (AMD EPYC)."]}